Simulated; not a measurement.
{"formula": "LiPdRhO4", "space_group": "Imma", "property": "band gap", "method": {"name": "HSE06, without phonons or spin–orbit coupling, but for the values that name the coupling", "program": "dft", "known_error": "In our tests on 13 compounds of Ru, Rh or Os without moments, to which it gave under 2.3 eV, HSE06's gap was always wider than the measured one, by 0.35 eV on average."}, "notes": ["Coordinates of k are in the reciprocal axes of the conventional cell."], "values": {"band_gap_eV": 1.59, "gap_type": "direct", "valence_top_at": "zone-boundary point k = (0, 0, 1)", "conduction_bottom_at": "zone-boundary point k = (0, 0, 1)", "least_direct_gap_eV": 1.59, "band_gap_with_spin_orbit_eV": 1.58}, "structure": {"cell": {"a": 6.021, "b": 6.042, "c": 8.512}, "sites": [["Li", "4e", 0, 0.25, 0.6185], ["Pd", "4c", 0.25, 0.25, 0.25], ["Rh", "4a", 0, 0, 0], ["O", "8h", 0, 0.0258, 0.2388], ["O", "8i", 0.2258, 0.25, 0.0143]], "relaxed_in": "r²SCAN", "starting_structure": "a calculated one from the Alexandria database"}, "ground_state": {"method": "r²SCAN", "program": "dft", "energy_above_hull_meV_per_atom": 14, "band_gap_eV": 0.47, "magnetic_order": "none"}, "notes_on_the_results": {"notes": ["The gap with spin–orbit coupling is HSE06's, less the 0.01 eV that the coupling takes from the gap in r²SCAN on this structure."]}, "run_times": {"this_property": ["HSE06 single point with band energies (14 atoms, 5×5×5 k-mesh, bands at 6 k-points): 40 s on 16 vCPUs (Intel Xeon).", "r²SCAN+SOC single point with band energies (14 atoms, 5×5×5 k-mesh, with a search for the band edges over many further k-points): 16 s on 16 vCPUs (Intel Xeon).", "Together these used 15 vCPU-minutes.", "Of these, the runs added for a study of the band edges with spin–orbit coupling (methods run: r²SCAN+SOC) used 4.3 vCPU-minutes.", "A calculation may also rest on runs that weren't added for it."]}}